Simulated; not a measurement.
{"formula": "C18H34MnN4O14", "space_group": "P-1", "property": "magnetocrystalline anisotropy and orbital moments", "method": {"name": "r²SCAN with spin–orbit coupling, in the projected form, by second variation", "program": "dft", "known_error": "On insulators with first-row d³ or high-spin d⁵ ions in our tests, it missed the measured anisotropy by up to 0.35 meV per magnetic atom. On eight of those in the DFT code, second variation missed by up to 0.13 meV, which was half of that crystal's measured value, and gave the wrong sign for one with a tiny anisotropy. r²SCAN has no unique form for spins that can tilt. On 60 random magnets with small cells, in the DFT code but with older PAW data and coarser k-meshes, the spin–orbit part in its multicollinear form, which we trust less, differed from the projected form's by a median of 21%, and had the other sign for 6. In the projected form, second variation came within 10% of self-consistent runs for 56 of the 58 of those that had both."}, "notes": ["These values belong to the calculated collinear order, which may well not be the real one, and another order would have others.", "The anisotropy is for 0 K, and includes the dipolar energy.", "The remaining notes are on the crystal's structure and ground state.", "Without a U, the gap in r²SCAN+rVV10 of a compound with moments on an open d shell can be several times too narrow.", "r²SCAN+rVV10 can choose the wrong magnetic order, or give one to a crystal that really has none."], "caution": "Some of these results are doubtful; see the notes after them.", "structure": {"cell": {"a": 7.354, "b": 9.079, "c": 10.264, "alpha": 92.57, "beta": 93.94, "gamma": 112.63}, "sites": [["N", "2i", 0.1835, 0.9681, 0.3709], ["N", "2i", 0.2545, 0.1927, 0.5125], ["H", "2i", 0.0755, 0.6629, 0.9356], ["H", "2i", 0.1146, 0.7693, 0.2433], ["H", "2i", 0.1375, 0.5092, 0.1207], ["H", "2i", 0.1444, 0.0286, 0.2981], ["H", "2i", 0.1908, 0.6079, 0.4153], ["H", "2i", 0.1803, 0.5995, 0.6836], ["H", "2i", 0.233, 0.2541, 0.4352], ["H", "2i", 0.3288, 0.9112, 0.0537], ["H", "2i", 0.3203, 0.2548, 0.6004], ["H", "2i", 0.3269, 0.0163, 0.6917], ["H", "2i", 0.3508, 0.7796, 0.7689], ["H", "2i", 0.3665, 0.6593, 0.9922], ["H", "2i", 0.3968, 0.0922, 0.0199], ["H", "2i", 0.3933, 0.4112, 0.7974], ["H", "2i", 0.4295, 0.6733, 0.6517], ["H", "2i", 0.415, 0.5425, 0.2776], ["H", "2i", 0.4664, 0.731, 0.1314], ["Mn", "1a", 0, 0, 0], ["C", "2i", 0.0846, 0.3826, 0.089], ["C", "2i", 0.1208, 0.2905, 0.2013], ["C", "2i", 0.1649, 0.8154, 0.3439], ["C", "2i", 0.1737, 0.3589, 0.9639], ["C", "2i", 0.2053, 0.7296, 0.4392], ["C", "2i", 0.242, 0.0435, 0.4931], ["C", "2i", 0.2659, 0.802, 0.5686], ["C", "2i", 0.2836, 0.9572, 0.5939], ["C", "2i", 0.3089, 0.7097, 0.6746], ["O", "2i", 0.0489, 0.1392, 0.1867], ["O", "2i", 0.1318, 0.2185, 0.9153], ["O", "2i", 0.2183, 0.3699, 0.3042], ["O", "2i", 0.2813, 0.4812, 0.9113], ["O", "2i", 0.2935, 1.0049, 0.0589], ["O", "2i", 0.4177, 0.7612, 0.0487], ["O", "2i", 0.4691, 0.3655, 0.7442]], "relaxed_in": "r²SCAN+rVV10", "starting_structure": "a measured one from the Crystallography Open Database"}, "values": {"anisotropy_constant_MJ_per_m3": 0.0029, "anisotropy_energy_meV_per_magnetic_atom": 0.012, "easy_axis": "[0.29 1 −0.17]", "hard_axis": "[−0.14 0.29 1]", "direction_is_clear_of_the_known_error": false, "spin_magnetisation_T": 0.09}, "ground_state": {"method": "r²SCAN+rVV10", "program": "dft", "energy_above_hull_meV_per_atom": 94, "magnetic_order": "ferromagnetic", "kind_of_order_is_decided_in_this_method": false}, "notes_on_the_results": {"notes": ["Spin–orbit coupling is added to the collinear state by second variation. In r²SCAN the spin moments within atomic spheres are Mn 4.19 μB. Without spin–orbit coupling, and on a rough k-mesh, the gap is about 1.8 eV.", "The easiest direction comes out as [0.29 1 −0.17]. Spins along [1 0.17 0.15] cost 0.0115 meV per magnetic atom more, and along [−0.14 0.29 1], the hardest, 0.0315. The barrier between the first two is K = 0.0029 MJ/m³. K is less than semilocal functionals usually miss by in an insulator, so which direction is easier isn't settled.", "In meV per magnetic atom, the energy along [1 0.17 0.15] less that along [0.29 1 −0.17] is made of +0.0128 from spin–orbit coupling in second variation and −0.0013 from the dipolar fields between the atoms (without a sample's shape). Half the change in each element's spin–orbit energy is N +0.0000, H +0.0000, Mn +0.0124, C +0.0010, O −0.0002. That splits what two elements cause together equally between them, and would add up to the first part if second order were exact.", "Orbital moments projected on orthogonalised (Löwdin) atomic orbitals are all under 0.002 μB.", "The anisotropy field 2|K|/M would be 0.079 T and the hardness 0.66, but no field, magnetic hardness or energy product is given as a value, since K's sign isn't settled.", "The dipolar part is summed over the spin density of the run without spin–orbit coupling. It leaves out each atom's field on itself, taking an atom to be all the points that lie nearest to it. With touching spheres as the atoms, it would be −0.0060 meV per magnetic atom, in place of −0.0013.", "In its projected form, r²SCAN sees the spin density only along the direction that is being tested, so a tilt of the spins away from that direction has no exchange field.", "The finest k-mesh has 144 points, with a smearing of 0.05 eV. The directions are compared by their free energies at that smearing. The PAW data and the cutoff, of 594 eV, are the defaults of the DFT code.", "The remaining notes are on the crystal's structure and ground state.", "Its volume ends 6% smaller than in the measured structure from which it began. The calculation leaves out thermal and zero-point expansion.", "The magnetic order is undecided, since the lowest states are too close to rank with confidence. The spins lie 7.4 Å or more apart and hardly couple, so they would be paramagnetic at all but the lowest temperatures."]}, "run_times": {"this_property": ["r²SCAN single point (71 atoms, 18 k-points, spin-polarised): 20 s on 8 vCPUs (Intel Xeon).", "NumPy and SciPy, dipolar sum over the spin density: 58 s on 8 vCPUs (Intel Xeon).", "r²SCAN single point with force-theorem magnetic anisotropy, continued from the converged state, 2 runs (71 atoms, 18 k-points, spin-polarised): 50 s and 2.7 min (144-point k-mesh for the non-self-consistent bands) on 8 vCPUs (Intel Xeon).", "Together these used 38 vCPU-minutes."]}}